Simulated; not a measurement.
{"formula": "RhV2Te6", "space_group": "C2/m", "property": "electric field gradients and quadrupole couplings", "method": {"name": "r²SCAN+rVV10", "program": "dft", "known_error": "In our tests on 74 crystals, none a known magnet or with a U, 83 quadrupole couplings lay typically 10% from the measured ones, but small ones can be far off, and in four salts with nearly degenerate d orbitals Fe's Mössbauer splittings were mostly 1.6 to 3 times too large."}, "notes": ["The gradients are for atoms at rest. Vzz is the tensor's principal value of largest size. A coupling is the size of eQVzz/h, for the isotope's tabulated quadrupole moment Q (Stone, IAEA, INDC(NDS)-0833, 2021). A site's number counts its element's sites in the structure's order.", "Spin–orbit coupling is left out, which can move the gradients at and beside Te. In our tests it moved some heavy elements' by next to nothing, and Bi's in Bi₂Se₃ by over half.", "The gradients are those of the magnetic state, whose order, uneven filling of the orbitals or slight distortion can give a site a gradient or an asymmetry that the structure's symmetry forbids. Where it makes a site's atoms differ, the largest is given. An NQR line leaves out the hyperfine field of that order, which would split it.", "The remaining notes are on the crystal's structure and ground state.", "r²SCAN+rVV10 can give a metal moments that are too large, or that the real one lacks, and can choose the wrong order."], "caution": "Some of these results are doubtful; see the notes after them.", "structure": {"cell": {"a": 14.173, "b": 3.801, "c": 9.061, "beta": 109.62}, "sites": [["Rh", "2a", 0, 0, 0], ["V", "4i", 0.3598, 0, 0.7072], ["Te", "4i", 0.01, 0, 0.3059], ["Te", "4i", 0.2868, 0, 0.3757], ["Te", "4i", 0.363, 0, 0.9917]], "relaxed_in": "r²SCAN+rVV10", "starting_structure": "a calculated one from the Open Quantum Materials Database"}, "values": {"sites": {"Rh": {"Vzz_1e21_V_per_m2": -1.39, "asymmetry": 0.54}, "V": {"Vzz_1e21_V_per_m2": 2.85, "asymmetry": 0.23, "Vzz_axis": "towards a neighbouring Te", "isotope": "51V", "quadrupole_coupling_size_MHz": 3.59, "highest_NQR_line_MHz": 0.764}, "Te1": {"Vzz_1e21_V_per_m2": 38.9, "asymmetry": 0.4}, "Te2": {"Vzz_1e21_V_per_m2": 15.7, "asymmetry": 0.87}, "Te3": {"Vzz_1e21_V_per_m2": -36.8, "asymmetry": 0.0}}}, "ground_state": {"method": "r²SCAN+rVV10", "program": "dft", "energy_above_hull_meV_per_atom": 107, "magnetic_order": "antiferromagnetic"}, "notes_on_the_results": {"notes": ["By Löwdin's projections, V's d orbitals hold 3.92 electrons, and dxy + dx²−y² − (dxz + dyz)/2 − dz² is +0.20, with z along the axis of Vzz. These counts move charge from anions to cations, so they compare only between sites with like neighbours, and to about 0.03 electron. A positive imbalance makes Vzz more positive, but uneven p orbitals, which aren't counted, often outweigh it.", "At Rh, Te1, Te2 and Te3, a coarser mesh of k-points may change the gradient by up to a quarter, or by 0.04 × 10²¹ V/m² where it is small.", "Where the asymmetry is near 1, Vzz's sign and axis say little."]}, "run_times": {"this_property": ["r²SCAN+rVV10 single point with electric field gradients, 2 runs (18 atoms, spin-polarised): 2.3 min (210 k-points) and 4.0 min (432 k-points) on 16 vCPUs (AMD EPYC).", "r²SCAN+rVV10 single point (18 atoms, 216 k-points, spin-polarised): 2.4 min on 16 vCPUs (AMD EPYC).", "Together these used 2.3 vCPU-hours."]}}